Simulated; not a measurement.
{"formula": "BaZnF4", "space_group": "Cmc2_1", "property": "relaxed structure and ground state", "method": {"name": "revPBE+D3", "program": "dft", "in_general": "The crystal is relaxed with density functional theory in a plane-wave PAW code, using revPBE+D3, with spin. That is revPBE, a GGA functional, with the D3(BJ) correction for dispersion forces. DFT starts from a learned potential's guess (PET-MAD or PET-OMat) where that lies near the starting structure, and from the starting structure too where the guess goes far. A few collinear magnetic orders are tried wherever a moment survives, and the relaxation keeps the starting symmetry unless such an order lowers it. All this is at 0 K, for perfectly ordered crystals, without zero-point energy, spin–orbit coupling or a Hubbard U."}, "structure": {"cell": {"a": 4.245, "b": 14.883, "c": 5.936}, "sites": [["Ba", "4a", 0, 0.1492, 0], ["Zn", "4a", 0, 0.4139, 0.0417], ["F", "4a", 0, 0.0786, 0.5601], ["F", "4a", 0, 0.3008, 0.2388], ["F", "4a", 0, 0.3351, 0.7676], ["F", "4a", 0, 0.4691, 0.375]], "relaxed_in": "revPBE+D3", "starting_structure": "a measured one from the Crystallography Open Database", "before_relaxation": {"space_group": "Cmc2_1", "cell": {"a": 4.204, "b": 14.573, "c": 5.848}, "sites": [["Ba", "4a", 0, 0.1474, 0], ["Zn", "4a", 0, 0.413, 0.037], ["F", "4a", 0, 0.0807, 0.5455], ["F", "4a", 0, 0.3022, 0.2374], ["F", "4a", 0, 0.3336, 0.7662], ["F", "4a", 0, 0.4712, 0.3626]]}}, "values": {"volume_Å3_per_atom": 15.62, "density_g_per_cm3": 4.94, "formation_energy_eV_per_atom": -3.049, "band_gap_eV": 4.76, "least_direct_gap_eV": 4.85, "magnetic_order": "none"}, "measured": ["Measured at 290 K: a = 4.204 Å, b = 14.573 Å and c = 5.848 Å (Posse et al., Acta Crystallographica B, 2009; COD 2104455). The relaxed volume is 4.7% larger. In the measured cell, the relaxed fractional coordinates put every atom within 0.06 Å of its measured place."], "notes_on_the_results": {"notes": ["Relaxed BaZnF₄: space group Cmc2_1, 12 atoms in the primitive cell, 15.62 Å³ per atom, 4.94 g/cm³", "Neighbours: Ba has 11 F at 2.66 to 3.49 Å [2 more F at 4.08 Å]. Zn has 6 F at 2.00 to 2.14 Å [ZnF₆ octahedron, angles 78 to 97°]. F1 has 2 Zn at 2.13 Å (172° apart) and 3 Ba (1 at 2.82, 1 at 3.41 and 1 at 3.49 Å). F2 has 1 Zn at 2.05 Å and 3 Ba (1 at 2.66 and 2 at 2.73 Å). F3 has 1 Zn at 2.01 Å and 3 Ba (2 at 2.66 and 1 at 3.09 Å). F4 has 2 Zn at 2.00 and 2.14 Å (142° apart) and 2 Ba at 2.86 Å. The shortest Ba–Zn distance is 3.58 Å and Zn–Zn 3.92 Å.", "Formation energy: −3.049 eV per atom, from bcc Ba (space group Im-3m), hcp Zn (space group P6_3/mmc) and F₂ molecules.", "Magnetism: no moments survive from a start with parallel spins.", "Band gap (revPBE+D3): 4.76 eV, indirect, from a point near k = (0.5, 0.17, 0.21) to Γ. The least direct gap is 4.85 eV, at Γ. Here k is in the reciprocal axes of the conventional cell."]}, "run_times": {"this_calculation": ["revPBE+D3 single point, 2 runs (12 atoms): 7 s (200 k-points) and 11 s (48 k-points, spin-polarised) on 4 vCPUs (AMD EPYC).", "revPBE+D3 relaxation (12 atoms, 48 k-points, 8 steps): 25 s on 4 vCPUs (AMD EPYC).", "revPBE+D3 single point with band energies, 2 runs (12 atoms, 48 k-points): 6 s (bands at 19 k-points) and 13 s (bands at 83 k-points) on 4 vCPUs (AMD EPYC).", "s-dftd3, D3 dispersion energies at several volumes (12 atoms): 1 s on 4 vCPUs (Intel Xeon).", "Together these used 4.2 vCPU-minutes."]}}